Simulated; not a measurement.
{"formula": "Cu2FeSiS4", "space_group": "Pmn2_1", "property": "surface energy and band edges", "of": {"face": "(1 2 0)", "termination": "CuS, with SiS at 0.19 Å and CuS at 1.49 Å beneath it as cut"}, "method": {"name": "r²SCAN on a slab", "program": "dft", "known_error": "Magnets with a gap are untested, and on ten faces of other crystals ionisation energies were on average 0.8 eV too low in r²SCAN and 0.4 eV off in HSE06, and up to 1.7 and 1.1 too low."}, "notes": ["The slab was started in the crystal's magnetic order, and no other was tried at the face.", "The band edges are the crystal's own, and leave out the face's states in the gap.", "The moments are sizes, for each element's outermost atoms, however deep those lie. Each is within a sphere whose radius is about 0.4 of its atom's shortest bond, so a change in that bond at the face changes the value by that alone.", "The cut isn't flat, but goes round some atoms.", "The cut breaks 8.1 Cu–S (2.29 to 2.30 Å) and 2.0 Si–S (2.15 Å) bonds per nm², for the two new faces together.", "The slab's atoms weren't shaken in DFT, so any distortion that orders the orbitals at the face may have been missed. In our tests with a U on six faces whose ions have a choice of orbitals, shaking lowered two surface energies, by 12 and 23%.", "The slab is bare and stoichiometric. A learned potential (PET-OMat) chose its cut and starting positions, from which r²SCAN relaxed it, with its middle held. A reconstruction may have been missed.", "The remaining notes are on the crystal's structure and ground state.", "r²SCAN can choose the wrong magnetic order, or give one to a crystal that really has none."], "caution": "Some of these results are doubtful; see the notes after them.", "structure": {"cell": {"a": 7.388, "b": 6.343, "c": 6.108}, "sites": [["Cu", "4b", 0.2483, 0.1738, 0], ["Fe", "2a", 0, 0.3441, 0.488], ["Si", "2a", 0, 0.6705, 0.9897], ["S", "2a", 0, 0.3521, 0.8716], ["S", "2a", 0, 0.6788, 0.3421], ["S", "4b", 0.2371, 0.8321, 0.8726]], "relaxed_in": "r²SCAN", "starting_structure": "a calculated one from the Materials Project", "slab": {"atoms": 192, "thickness_A": 17.5, "surface_cell": {"a": 12.22, "b": 17.2, "gamma": 110.8}}}, "values": {"surface_energy_J_per_m2": 0.51, "ionisation_energy_eV": 5.32, "electron_affinity_eV": 4.42, "gap_at_face_eV": 0.31, "filled_surface_states_above_valence_top_eV": 0.12, "empty_surface_states_below_conduction_bottom_eV": 0.46, "tensile_surface_stress_averaged_over_directions_N_per_m": 0.2, "outer_atoms_move_out_from_slab_middle_A": {"Cu": -0.47, "S": 0.24}, "moment_within_spheres_of_topmost_atoms_μB": {"Fe": 2.93}, "their_moment_within_spheres_in_the_crystal_μB": {"Fe": 3.21}}, "ground_state": {"method": "r²SCAN", "program": "dft", "energy_above_hull_meV_per_atom": 0, "magnetic_order": "antiferromagnetic"}, "notes_on_the_results": {"notes": ["Relaxing moves Si atoms by up to 1.1 Å, so the values are of a face that has rearranged, and may no longer end as it was cut.", "HSE06 wasn't run on this slab, and so gives no band edges, but it gives the crystal a gap of 2.51 eV.", "Another cut of this face gives 0.36 J/m².", "The remaining notes are on the crystal's structure and ground state.", "Without a U, the gap in r²SCAN of a compound with moments on an open d shell can be several times too narrow."]}, "run_times": {"this_property": ["The learned potential PET-OMat, first guess at the structure, which DFT may not use (32 atoms): 7 s on 4 vCPUs (Intel Xeon).", "The learned potential PET-OMat, screening and relaxations of candidate slabs, 5 runs: from 12 s (at most 96 atoms) to 8.3 min (at most 195 atoms, 7 faces) on 16 vCPUs, summing to 14 min.", "r²SCAN relaxation in a fixed cell, 5 runs (spin-polarised, cell with vacuum): from 3.0 min (64 atoms, 9 k-points, 5 steps) to 13 min (128 atoms, 4 k-points, 6 steps) on 16 vCPUs (AMD EPYC), summing to 38 min.", "r²SCAN relaxation in a fixed cell, 3 runs (spin-polarised, cell with vacuum): from 7.2 min (160 atoms, 6 k-points, 5 steps) to 9.3 min (192 atoms, 4 k-points, 6 steps) on 32 vCPUs (AMD EPYC), summing to 25 min.", "r²SCAN single point, 10 runs (spin-polarised): from 30 s (64 atoms, 4 k-points, cell with vacuum) to 8.6 min (128 atoms, 6 k-points, cell with vacuum) on 16 vCPUs (AMD EPYC), summing to 34 min.", "r²SCAN single point, 3 runs (spin-polarised, cell with vacuum): from 8.8 min (160 atoms, 9 k-points) to 9.7 min (192 atoms, 6 k-points) on 32 vCPUs (AMD EPYC), summing to 28 min.", "r²SCAN single point with band energies, 3 runs (spin-polarised): from 16 s (32 atoms, 16 k-points, bands at 1 k-point) to 6.8 min (96 atoms, 9 k-points, bands at 14 k-points, cell with vacuum) on 16 vCPUs (AMD EPYC), summing to 7.5 min.", "r²SCAN single point with band energies, 3 runs (bands at 14 k-points, spin-polarised, cell with vacuum): from 16 min (160 atoms, 9 k-points) to 21 min (192 atoms, 6 k-points) on 32 vCPUs (AMD EPYC), summing to 57 min.", "HSE06 single point with band energies (32 atoms, 16 k-points, bands at 3 k-points, spin-polarised): 2.6 min on 32 vCPUs (AMD EPYC).", "HSE06 single point (64 atoms, 4 k-points, spin-polarised, cell with vacuum): 91 min on 32 vCPUs (AMD EPYC).", "HSE06 single point, out of memory (96 atoms, 4 k-points, spin-polarised, cell with vacuum): 26 s on 16 vCPUs (AMD EPYC).", "Together these used 134 vCPU-hours.", "These runs were for 4 cuts of its faces together."]}}